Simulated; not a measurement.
{"formula": "CsTlCuCl4", "space_group": "P2_1/m", "property": "orbital make-up of the electronic states", "method": {"name": "r²SCAN+U+rVV10 (U = 3 eV on Cu), with Löwdin's projections of the states", "program": "our DFT code", "known_error": "In our tests on eleven compounds of Cr to Ni, VASP's U, which acts on other orbitals than our DFT code's, gave the d states 1 to 9 points more of the valence edge, in one made the lowest empty state another band's, and moved the d states' centre up by up to 0.4 eV and the anion's p down by up to 0.6 in the five where those were compared, while another choice of orbitals often changes a share by 10 to 60% of itself."}, "notes": ["Our DFT code projects the states on free atoms' orbitals, made orthogonal by Löwdin's method, and our own script averages over energy, so counts and shares are approximate.", "A shell's centre is the mean energy of the middle 80% of its filled states, over all its element's atoms, and its marks are the means around their 10% and 90% points. Its count includes its share of the bonds, so a formally empty shell has one too.", "Energies are from the valence-band top, and states are counted down to −12 eV, or −17 for Cs 5p, Tl 6s, Tl 6p and Cl 3p. A shell may have gaps between its marks, so its centre is a mean and needn't be a level. Weight in a distant band can pull a mark far out, and the centre too.", "The U lowers the filled states of the shell that it acts on and raises the empty ones, so these figures depend on its size.", "The shares of the highest filled and the lowest empty state are means over any states that are degenerate with them. Those within 0.3 eV can differ, since a flatter band nearby can outweigh that state.", "The rest of the states lies in shells that aren't named, such as most elements' outer s, or in no orbital, as between the atoms. Most metals' empty p shells aren't projected on, so their neighbours' counts and shares take in part of that weight.", "The empty d shell of Cs isn't projected on, so the other atoms' shares take in part of that weight.", "These states are calculated without spin–orbit coupling, which would split Cs 5p and Tl 6p.", "The remaining notes are on the crystal's structure and ground state.", "In our tests on five chlorides and bromides, the gap in r²SCAN with a U was up to 1.5 eV too narrow.", "r²SCAN+U+rVV10 can choose the wrong magnetic order, or give one to a crystal that really has none.", "Where Cu is beyond divalent, the gap and the moments can be false: r²SCAN with a U gave both to LaCuO₃, whose films are paramagnetic metals (Wang et al., arXiv:2504.07369, 2025)."], "caution": "The crystal's structure or ground state is in some doubt; see the notes after the results.", "structure": {"cell": {"a": 6.093, "b": 7.271, "c": 9.347, "beta": 100.46}, "sites": [["Cs", "2e", 0.248, 0.25, 0.4111], ["Tl", "2e", 0.6723, 0.25, 0.9671], ["Cu", "2e", 0.1129, 0.25, 0.7949], ["Cl", "2e", 0.1996, 0.25, 0.0397], ["Cl", "2e", 0.8063, 0.25, 0.625], ["Cl", "4f", 0.2682, 0.5182, 0.7473]], "relaxed_in": "r²SCAN+U+rVV10 (U = 3 eV on Cu)", "starting_structure": "a calculated one from the Alexandria database"}, "values": {"filled_shells": {"Cs 5p": {"electrons_per_atom": 6.0, "centre_eV": -6.6, "lower_mark_eV": -6.7, "upper_mark_eV": -6.3}, "Tl 6s": {"electrons_per_atom": 1.9, "centre_eV": -2.93, "lower_mark_eV": -4.8, "upper_mark_eV": -0.3}, "Tl 6p": {"electrons_per_atom": 0.8, "centre_eV": null, "lower_mark_eV": null, "upper_mark_eV": -1.1}, "Cu 3d": {"electrons_per_atom": 9.3, "centre_eV": -3.73, "lower_mark_eV": -5.0, "upper_mark_eV": -1.4}, "Cl 3p": {"electrons_per_atom": 5.6, "centre_eV": -1.84, "lower_mark_eV": -4.0, "upper_mark_eV": -0.7}}, "shares_within_0.3_eV_of_the_valence_band_top_percent": {"Cl 3p": 64, "Tl 6s": 30, "Cu 3d": 3, "Tl 6p": 2, "the rest": 1}, "shares_within_0.3_eV_of_the_conduction_band_bottom_percent": {"Cu 3d": 55, "Cl 3p": 42, "the rest": 3}, "shares_of_the_highest_filled_state_percent": {"Cl 3p": 64, "Tl 6s": 32, "Cu 3d": 1, "Tl 6p": 1, "the rest": 1}, "shares_of_the_lowest_empty_state_percent": {"Cu 3d": 56, "Cl 3p": 40, "the rest": 4}}, "ground_state": {"method": "r²SCAN+U+rVV10", "program": "our DFT code", "energy_above_hull_meV_per_atom": 37, "magnetic_order": "antiferromagnetic"}, "notes_on_the_results": {"notes": ["Part of Tl 6p lies far down, among the s bands, which pull its lower mark down to −14.4 eV, and can pull its centre too, which comes out at −4.62 eV, so neither is given as a value.", "The highest energy at which Cs 5p holds most of the states is −6.44 eV, and the next band begins 0.90 eV above that.", "The remaining notes are on the crystal's structure and ground state.", "The electrons with a U may settle in several states, and this is the lowest that a search found in this cell."]}, "run_times": {"this_property": ["Our DFT code, r²SCAN+U+rVV10 single point with density of states (28 atoms, 4×4×4 k-mesh, 6×6×6 k-mesh for the density of states, spin-polarised): 4.5 min on 16 vCPUs (Intel Xeon)."]}}